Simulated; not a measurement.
{"formula": "TaW3", "space_group": "Fm-3m", "property": "core-level shift in X-ray photoemission", "of": {"line": "W 4f", "reference": "tungsten, in space group 229"}, "method": {"name": "r²SCAN without spin–orbit coupling, with a core electron lifted to the Fermi level on one atom in a supercell of 32 atoms, and the valence electrons relaxed (ΔSCF). Our own script subtracts the reference crystal's result", "program": "VASP 6.6.1", "known_error": "In our tests on 43 lines of metals it missed the measured shifts by 0.3 eV on average, and Pd's and Pt's in intermetallics were about 0.6 too high."}, "notes": ["The sites of W are numbered as the structure lists them, and a value without a site is the mean over its atoms.", "A positive shift is a higher binding energy than the reference's. The initial-state part is from the level's depth in the ground state, and the screening part is positive where the hole is screened less well than in the reference. Satellites, vibrations and surfaces are left out.", "The level's depth is from the crystal's own cell, and the screening part from two runs of the supercell with the same settings, with the hole and without. There the hole's atom is a species of its own, and the others may have softer PAW files.", "The reference was calculated at its measured structure."], "structure": {"cell": {"a": 6.39}, "sites": [["Ta", "4a", 0, 0, 0], ["W", "4b", 0.5, 0.5, 0.5], ["W", "8c", 0.25, 0.25, 0.25]], "relaxed_in": "r²SCAN", "starting_structure": "an ordered model of a disordered alloy, made by putting other elements into a structure from the Materials Project or the Crystallography Open Database and relaxing it with the learned potential PET-OMat"}, "values": {"binding_energy_from_the_fermi_level_eV": 30.85, "binding_energy_shift_eV": -0.55, "initial_state_part_eV": -0.53, "screening_part_eV": -0.02, "binding_energy_from_the_fermi_level_by_site_eV": {"W1": 31.04, "W2": 30.76}, "binding_energy_shift_by_site_eV": {"W1": -0.36, "W2": -0.64}, "initial_state_part_by_site_eV": {"W1": -0.36, "W2": -0.61}, "screening_part_by_site_eV": {"W1": 0.0, "W2": -0.03}, "counted_from": "the Fermi level", "reference_counted_from": "the Fermi level"}, "ground_state": {"method": "r²SCAN", "program": "our DFT code", "energy_above_hull_meV_per_atom": 6, "magnetic_order": "none"}, "run_times": {"this_property": ["VASP, r²SCAN ground state with its core levels, 2 runs: 26 s (1 atom, 24×24×24 k-mesh) and 39 s (4 atoms, 15×15×15 k-mesh) on 16 vCPUs (AMD EPYC).", "VASP, r²SCAN ΔSCF core-level binding energy from a ground state and a core-hole run, 3 runs (4×4×4 k-mesh): from 5.2 min to 5.3 min (both of those: 32 atoms) on 16 vCPUs, summing to 16 min.", "Together these used 4.5 vCPU-hours.", "Its runs, timed or not, include those on its reference."]}}